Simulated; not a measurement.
{"formula": "Tl3FeCl5", "space_group": "I422", "property": "refractive index and optical absorption", "method": {"name": "r²SCAN+U+rVV10 by independent particles, moved to HSE06's gap, without excitons, local fields, phonons or spin–orbit coupling", "program": "dft", "known_error": "We have no test on magnets, and in our tests on 54 other crystals with direct gaps over 1.2 eV, it missed the refractive index measured below the gap by 3% on average."}, "notes": ["In a magnet one shift for all transitions is crude, and those within an ion's own shell, which colour many such crystals, are missing. If p, d or f levels of Tl form a band edge, spin–orbit coupling mixes them, which can brighten a weak or forbidden transition, though not one that parity forbids.", "The onsets share the error of HSE06's gap. In our tests on 44 magnetic insulators of 3d metals, HSE06 missed the measured gap, mostly an edge of absorption, by 0.7 eV on average, and was usually too wide.", "Coordinates of k are in the reciprocal axes of the conventional cell.", "The remaining notes are on the crystal's structure and ground state.", "In our tests on five chlorides and bromides, the gap in r²SCAN with a U was up to 1.5 eV too narrow.", "r²SCAN+U+rVV10 can choose the wrong magnetic order, or give one to a crystal that really has none.", "With a U, an order of the d orbitals can distort a crystal far more than it really does."], "values": {"refractive_index_at_long_wavelengths": 2.05, "electronic_permittivity": 4.19, "refractive_index_at_589_nm": 2.12, "refractive_index_at_589_nm_by_polarisation": {"across c": 2.13, "along c": 2.09}, "birefringence_at_long_wavelengths": 0.038, "birefringence_at_589_nm": 0.046, "abbe_number": 20, "onset_of_direct_absorption_at_1_per_μm_eV": 3.64, "onset_above_band_gap_eV": 0.28, "onset_of_direct_absorption_at_10_per_μm_eV": 4.79, "direct_absorption_at_589_nm_per_μm": 0, "efficiency_of_an_ideal_solar_cell_0.5_μm_thick_by_direct_absorption_percent": 0.8}, "structure": {"cell": {"a": 8.203, "c": 14.691}, "sites": [["Tl", "2a", 0, 0, 0], ["Tl", "2b", 0, 0, 0.5], ["Tl", "8j", 0.155, 0.655, 0.25], ["Fe", "4c", 0, 0.5, 0], ["Cl", "4e", 0, 0, 0.26], ["Cl", "16k", 0.152, 0.3368, 0.0961]], "relaxed_in": "r²SCAN+U+rVV10 (U = 2.5 eV on Fe)", "starting_structure": "a calculated one from the Materials Project"}, "ground_state": {"method": "r²SCAN+U+rVV10", "program": "dft", "energy_above_hull_meV_per_atom": 27, "magnetic_order": "antiferromagnetic"}, "notes_on_the_results": {"notes": ["Every transition is moved up by 0.55 eV, which makes the least direct gap 3.41 eV, as in HSE06. The band gap in HSE06 is 3.36 eV, and without phonons nothing is absorbed between the two.", "The transition across r²SCAN+U+rVV10's least direct gap, at a point near k = (0.2, 0, 1), is forbidden or nearly so: its Kane energy 2|p|²/m is under 0.01 eV. The first transition at that point whose mean Kane energy is 1 eV or more lies 1.83 eV higher.", "The polarisations' onsets lie close together: their spread, from where one reaches 1 per μm to where all do, is 0.02 eV.", "Up to 10 eV, the mean ε₂, smoothed, has a peak of 6.7 at 7.0 eV.", "The remaining notes are on the crystal's structure and ground state.", "The crystal's relaxation began in space group I4/mcm with 18 atoms in the primitive cell, and didn't keep that symmetry."]}, "run_times": {"this_property": ["HSE06 single point with band energies (18 atoms, 16 k-points, bands at 4 k-points, spin-polarised): 2.2 min on 16 vCPUs (AMD EPYC).", "r²SCAN+U+rVV10 single point with independent-particle optics, 2 runs (18 atoms, 75 k-points, spin-polarised): 1.7 min (1 k-point for the optics, 48 empty bands) and 12 min (99 empty bands) on 16 vCPUs (AMD EPYC).", "Together these used 4.2 vCPU-hours."]}}